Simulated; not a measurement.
{"formula": "Sr2Zn2Sn", "space_group": "C2/m", "property": "orbital make-up of the electronic states", "method": {"name": "r²SCAN, with Löwdin's projections of the states", "program": "our DFT code", "known_error": "In our tests on 61 crystals, our DFT code and VASP agreed within 0.05 eV on a centre and 1 point on a share nine times in ten, but another choice of orbitals often changes a share by 10 to 60% of itself, and typically moves a centre by 0.1 eV, or by 0.3 for an early metal's d and 0.7 for a metal's p."}, "notes": ["Our DFT code projects the states on free atoms' orbitals, made orthogonal by Löwdin's method, and our own script averages over energy, so counts and shares are approximate.", "A shell's centre is the mean energy of the middle 80% of its filled states, over all its element's atoms, and its marks are the means around their 10% and 90% points. Its count includes its share of the bonds, so a formally empty shell has one too.", "In our tests against measurement (in arXiv:1505.05245 and arXiv:2007.11150), r²SCAN put the d states of Zn and Cd 1.6 to 3.2 eV too high.", "Energies are from the Fermi level, and states are counted down to −17 eV. A shell may have gaps between its marks, so its centre is a mean and needn't be a level. Weight in a distant band can pull a mark far out, and the centre too.", "Densities of states are of both spins, and are converged to about 5%, except beside narrow peaks and in dips. Those at the Fermi level are averaged over about 0.1 eV, so beside a steep edge they take in its tail.", "The rest of the states lies in shells that aren't named, such as most elements' outer s, or in no orbital, as between the atoms. Most metals' empty p shells aren't projected on, so their neighbours' counts and shares take in part of that weight.", "The empty d shell of Sr is projected on for the shares, and not for the counts.", "The d shell of Sr is wide enough to take in part of the neighbours' states, so its weight at the Fermi level can be too high.", "These states are calculated without spin–orbit coupling, which would split Sn 5p."], "values": {"filled_shells": {"Zn 3d": {"electrons_per_atom": 10.0, "centre_eV": -7.38, "lower_mark_eV": -7.6, "upper_mark_eV": -7.1}, "Sn 5s": {"electrons_per_atom": 1.7, "centre_eV": -7.27, "lower_mark_eV": -8.6, "upper_mark_eV": -3.4}, "Sn 5p": {"electrons_per_atom": 4.2, "centre_eV": -1.99, "lower_mark_eV": -4.7, "upper_mark_eV": -0.6}}, "states_at_the_fermi_level_per_eV_per_atom": 0.32, "mean_states_per_eV_per_atom_in_ranges_from_the_fermi_level": {"−1.5 to 0 eV": 0.53, "−0.3 to 0 eV": 0.39, "0 to 0.3 eV": 0.36, "0 to 1.5 eV": 0.54}, "shares_at_the_fermi_level_percent": {"Sr 4d": 52, "Sn 5p": 14, "Sn 5s": 1, "Zn 3d": 1, "the rest": 32}, "states_at_the_fermi_level_per_eV_per_atom_of_its_element": {"Sr 4d": 0.42, "Zn 3d": 0.004, "Sn 5s": 0.013, "Sn 5p": 0.23}}, "structure": {"cell": {"a": 11.445, "b": 4.747, "c": 11.766, "beta": 117.27}, "sites": [["Sr", "4i", 0.0235, 0, 0.3426], ["Sr", "4i", 0.1983, 0, 0.1101], ["Zn", "4i", 0.3677, 0, 0.4482], ["Zn", "4i", 0.4952, 0, 0.1073], ["Sn", "4i", 0.2738, 0, 0.6616]], "relaxed_in": "r²SCAN", "starting_structure": "a calculated one from the Alexandria database"}, "ground_state": {"method": "r²SCAN", "program": "our DFT code", "energy_above_hull_meV_per_atom": 96, "magnetic_order": "none"}, "notes_on_the_results": {"notes": ["Within 1.5 eV of the Fermi level the density of states, per eV and atom and averaged over about 0.1 eV, is highest (0.74) at −0.95 eV. It stays above half of that from −2.23 to −0.48 eV, which reaches beyond those 1.5 eV. Within 1.5 eV of the Fermi level it is lowest (0.32) at the Fermi level."]}, "run_times": {"this_property": ["Our DFT code, r²SCAN single point with density of states, 2 runs (10 atoms, 8×8×8 k-mesh, 15×15×15 k-mesh for the density of states): 1.9 to 2.2 min each on 16 vCPUs (AMD EPYC).", "Of these, the runs added for the analysis of the shells (methods run: r²SCAN) used 30 vCPU-minutes.", "Of these, the runs added for the analysis of the Fermi level (methods run: r²SCAN) used 35 vCPU-minutes.", "A calculation may also rest on runs that weren't added for it."]}}